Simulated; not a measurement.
{"formula": "SrAg2GaF8", "space_group": "P2/m", "property": "electric field gradients and quadrupole couplings", "method": {"name": "r²SCAN", "program": "dft", "known_error": "In our tests on 74 crystals, none a known magnet or with a U, 83 quadrupole couplings lay typically 10% from the measured ones, but small ones can be far off, and in four salts with nearly degenerate d orbitals Fe's Mössbauer splittings were mostly 1.6 to 3 times too large."}, "notes": ["The gradients are for atoms at rest. Vzz is the tensor's principal value of largest size. A coupling is the size of eQVzz/h, for the isotope's tabulated quadrupole moment Q (Stone, IAEA, INDC(NDS)-0833, 2021). A site's number counts its element's sites in the structure's order.", "The gradients are those of the magnetic state, whose order, uneven filling of the orbitals or slight distortion can give a site a gradient or an asymmetry that the structure's symmetry forbids. Where it makes a site's atoms differ, the largest is given. An NQR line leaves out the hyperfine field of that order, which would split it.", "The remaining notes are on the crystal's structure and ground state.", "r²SCAN can choose the wrong magnetic order, or give one to a crystal that really has none."], "caution": "Some of these results are doubtful; see the notes after them.", "values": {"sites": {"Ag": {"Vzz_1e21_V_per_m2": -9.45, "asymmetry": 0.6}, "Sr": {"Vzz_1e21_V_per_m2": 8.13, "asymmetry": 0.62, "isotope": "87Sr", "quadrupole_coupling_size_MHz": 60.0, "highest_NQR_line_MHz": 9.68}, "Ga": {"Vzz_1e21_V_per_m2": 3.47, "asymmetry": 0.41, "Vzz_axis": "at 67° to its shortest bond (to F)", "isotope": "69Ga", "quadrupole_coupling_size_MHz": 14.4, "highest_NQR_line_MHz": 7.38}, "F1": {"Vzz_1e21_V_per_m2": 9.83, "asymmetry": 0.09}, "F2": {"Vzz_1e21_V_per_m2": 8.86, "asymmetry": 0.98}, "F3": {"Vzz_1e21_V_per_m2": 8.75, "asymmetry": 0.26}}}, "structure": {"cell": {"a": 4.555, "b": 7.035, "c": 5.331, "beta": 96.16}, "sites": [["Ag", "2i", 0, 0.2618, 0], ["Sr", "1g", 0.5, 0, 0.5], ["Ga", "1h", 0.5, 0.5, 0.5], ["F", "2m", 0.0267, 0, 0.2409], ["F", "2n", 0.1365, 0.5, 0.2808], ["F", "4o", 0.3874, 0.2999, 0.7084]], "relaxed_in": "r²SCAN", "starting_structure": "a calculated one from the Alexandria database"}, "ground_state": {"method": "r²SCAN", "program": "dft", "energy_above_hull_meV_per_atom": 64, "magnetic_order": "ferromagnetic", "kind_of_order_is_decided_in_this_method": false}, "notes_on_the_results": {"notes": ["By Löwdin's projections, Ga's p orbital along the axis of Vzz holds 0.35 electrons, and the two across it 0.38 each on average. These counts move charge from anions to cations, so they compare only between sites with like neighbours, and to about 0.03 electron. In our tests an imbalance of under 0.2 electron followed the gradient poorly.", "Where the asymmetry is near 1, Vzz's sign and axis say little.", "The remaining notes are on the crystal's structure and ground state.", "The magnetic order is undecided, since the lowest states are too close to rank with confidence.", "The gap depends on the order: in r²SCAN and on the same k-points, another state, with opposed spins and no net moment, has a gap that is 0.22 eV wider.", "Without a U, the gap in r²SCAN of a compound with moments on an open d shell can be several times too narrow."]}, "run_times": {"this_property": ["r²SCAN single point with electric field gradients (12 atoms, 256 k-points, spin-polarised): 22 s on 16 vCPUs (AMD EPYC).", "r²SCAN single point (12 atoms, 256 k-points, spin-polarised): 29 s on 16 vCPUs (AMD EPYC).", "Together these used 14 vCPU-minutes."]}}